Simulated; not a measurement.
{"formula": "Rb2PbNp2Se6", "space_group": "C2/m", "property": "a calculation that gave no result", "of": {"calculation": "the phonons' Boltzmann equation", "settings": {"functional": "r2SCAN", "temperature": 300, "grain": 100}}, "method": {"name": "the phonons' Boltzmann equation, for the crystal as relaxed in r²SCAN+rVV10", "program": "dft"}, "notes": ["The remaining notes are on the crystal's structure and ground state.", "A partly filled 5f shell has several states in r²SCAN, and a calculation can end in one that is up to 0.1 eV per atom above the lowest, with another gap and another ranking of the magnetic orders.", "The ground state's moments on neptunium are the spins alone, without the orbital moments that spin–orbit coupling brings. The real moments on neptunium, and their order, may be quite different, or they may vanish.", "r²SCAN puts the filled 5f levels of neptunium too high and the empty ones too low, so the real gap may be much wider than r²SCAN's.", "r²SCAN+rVV10 can choose the wrong magnetic order, or give one to a crystal that really has none."], "caution": "The crystal's structure or ground state is in some doubt; see the notes after the results.", "structure": {"cell": {"a": 7.333, "b": 12.798, "c": 8.271, "beta": 105.87}, "sites": [["Rb", "4g", 0, 0.1573, 0], ["Pb", "2c", 0, 0, 0.5], ["Np", "4h", 0, 0.3341, 0.5], ["Se", "4i", 0.2986, 0, 0.3012], ["Se", "8j", 0.2383, 0.1794, 0.6962]], "relaxed_in": "r²SCAN+rVV10", "starting_structure": "a calculated one from the Alexandria database"}, "ground_state": {"method": "r²SCAN+rVV10", "program": "dft", "energy_above_hull_meV_per_atom": 0, "magnetic_order": "antiferromagnetic"}, "notes_on_the_results": {"notes": ["The conductivity isn't settled, since in 1 of the first 2 pairs of displaced supercells the electrons settled with other magnetic moments than the crystal's at rest.", "The remaining notes are on the crystal's structure and ground state.", "The ground state's band edges weren't searched for again with spin–orbit coupling, so its gap with that may be too wide."]}, "run_times": {"this_calculation": ["Drawing of randomly displaced supercells: 1 s on 4 vCPUs (AMD EPYC).", "r²SCAN+rVV10 single point, with its SCF unconverged, 2 runs (110 atoms, 4 k-points, spin-polarised): 42 to 48 min each on 32 vCPUs (Intel Xeon).", "r²SCAN+rVV10 single point, with its SCF unconverged, 2 runs (66 atoms, 2×2×2 k-mesh, spin-polarised): 47 to 53 min each on 16 vCPUs (Intel Xeon).", "r²SCAN+rVV10 single point, out of memory, 2 runs (110 atoms, 4 k-points, spin-polarised): 1 to 2 s each on 32 vCPUs (AMD EPYC).", "r²SCAN+rVV10 single point, 4 runs (spin-polarised): from 46 min (110 atoms, 4 k-points) to 2.6 h (66 atoms, 2×2×2 k-mesh) on 32 vCPUs, summing to 6.1 h.", "Together these used 271 vCPU-hours."]}}